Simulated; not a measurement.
{"formula": "TiNiRhAl", "space_group": "F-43m", "property": "orbital make-up of the electronic states", "method": {"name": "r²SCAN, with Löwdin's projections of the states", "program": "our DFT code", "known_error": "In our tests on 61 crystals, our DFT code and VASP agreed within 0.05 eV on a centre and 1 point on a share nine times in ten, but another choice of orbitals often changes a share by 10 to 60% of itself, and typically moves a centre by 0.1 eV, or by 0.3 for an early metal's d and 0.7 for a metal's p."}, "notes": ["Our DFT code projects the states on free atoms' orbitals, made orthogonal by Löwdin's method, and our own script averages over energy, so counts and shares are approximate.", "A shell's centre is the mean energy of the middle 80% of its filled states, over all its element's atoms, and its marks are the means around their 10% and 90% points. Its count includes its share of the bonds, so a formally empty shell has one too.", "Energies are from the valence-band top, and states are counted down to −12 eV, or −17 for Ti 3d and Al 3p. A shell may have gaps between its marks, so its centre is a mean and needn't be a level. Weight in a distant band can pull a mark far out, and the centre too.", "The shares of the highest filled and the lowest empty state are means over any states that are degenerate with them. Those within 0.3 eV can differ, since a flatter band nearby can outweigh that state.", "The rest of the states lies in shells that aren't named, such as most elements' outer s, or in no orbital, as between the atoms. Most metals' empty p shells aren't projected on, so their neighbours' counts and shares take in part of that weight.", "The remaining notes are on the crystal's structure and ground state.", "r²SCAN can choose the wrong magnetic order, or give one to a crystal that really has none."], "caution": "The crystal's structure or ground state is in some doubt; see the notes after the results.", "values": {"filled_shells": {"Ti 3d": {"electrons_per_atom": 2.8, "centre_eV": -2.65, "lower_mark_eV": -5.3, "upper_mark_eV": -0.4}, "Ni 3d": {"electrons_per_atom": 8.8, "centre_eV": -2.57, "lower_mark_eV": -4.1, "upper_mark_eV": -1.3}, "Rh 4d": {"electrons_per_atom": 8.4, "centre_eV": -3.49, "lower_mark_eV": -5.1, "upper_mark_eV": -1.8}, "Al 3p": {"electrons_per_atom": 2.5, "centre_eV": -3.66, "lower_mark_eV": -6.1, "upper_mark_eV": -0.8}}, "shares_within_0.3_eV_of_the_valence_band_top_percent": {"Ti 3d": 35, "Ni 3d": 24, "Rh 4d": 17, "Al 3p": 16, "the rest": 9}, "shares_within_0.3_eV_of_the_conduction_band_bottom_percent": {"Ni 3d": 32, "Ti 3d": 29, "Rh 4d": 22, "Al 3p": 10, "the rest": 7}, "shares_of_the_highest_filled_state_percent": {"Ti 3d": 60, "Ni 3d": 17, "Rh 4d": 9, "Al 3p": 7, "the rest": 6}, "shares_of_the_lowest_empty_state_percent": {"Rh 4d": 43, "Ni 3d": 30, "Al 3p": 11, "Ti 3d": 4, "the rest": 11}}, "structure": {"cell": {"a": 5.981}, "sites": [["Ti", "4a", 0, 0, 0], ["Ni", "4c", 0.25, 0.25, 0.25], ["Rh", "4d", 0.75, 0.75, 0.75], ["Al", "4b", 0.5, 0.5, 0.5]], "relaxed_in": "r²SCAN", "starting_structure": "a calculated one from the Open Quantum Materials Database"}, "ground_state": {"method": "r²SCAN", "program": "our DFT code", "energy_above_hull_meV_per_atom": 33, "magnetic_order": "antiferromagnetic"}, "notes_on_the_results": {"notes": ["The remaining notes are on the crystal's structure and ground state.", "Calculated moments can open a gap as narrow as this crystal's in one that is really a metal, as r²SCAN's do in TaSe₂, though a real gap may also be wider."]}, "run_times": {"this_property": ["Our DFT code, r²SCAN single point with density of states (8 atoms, 10×10×10 k-mesh, 15×15×15 k-mesh for the density of states, spin-polarised): 47 s on 16 vCPUs (AMD EPYC)."]}}